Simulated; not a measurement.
{"step": "CHCHC* → CHC* + CH*", "face": "TaSi₂(10-12)", "about": "Part of a network of reactions for the thermal atomic layer deposition of TaSi2 on itself. The slab was cut from the crystal at rev-vdW-DF2's lattice (a = 4.800, c = 6.586 Å), and is 7.6 Å thick, with its lowest 52% of atoms held and Si outermost. In rev-vdW-DF2 it had the lowest surface energy of 24 endings of 6 low-index faces that aren't polar, each in its smallest cell, at chemical potentials midway between those of the film's equilibria with its two neighbouring solids. In rev-vdW-DF2's tests of this slab with Cl, CO and an adatom, a finer k-mesh than the energies' moved an energy of adsorption by up to 0.009 eV (0.6%), a wider cell (where the site was the same) by 0.01 eV (0.7%), and more held layers by 0.06 eV (3.8%), where the percentages are of those energies' mean size.", "method": "Plane-wave PAW DFT in our DFT code. rev-vdW-DF2 made the structures and vibrations, from starts that learned potentials proposed, and r²SCAN+rVV10, optB88-vdW and RPBE are single points on those structures. optB88-vdW is close kin to rev-vdW-DF2, so their agreement shows little, and RPBE has no dispersion, so it binds large fragments too weakly. A star marks what is adsorbed. Each fragment is alone in its cell on a clean face, where a film that grows is crowded and rough. Energies are electronic, with no zero-point energy unless they say so. The slab is Ta27Si60, with its lowest 45 atoms held, in a cell of 1.53 nm² by 22.5 Å, with a dipole correction. Its k-mesh is 2×2 shifted for structures and 3×3 shifted for energies, which are extrapolated from a Gaussian smearing of 0.2 eV. Each energy had a search for lower electronic states. rev-vdW-DF2's also tested for a magnet, and the other methods have spin only where it found one. Wavenumbers are with the slab held still, so by the reduced mass the stretch of a bond to one of its atoms is too low, by up to about half where that atom is much the lighter. Reactants and products are each at their lowest found, and apart, from runs that aren't among those timed here. Atoms count as bonded within 1.22 times the sum of their covalent radii plus 0.1 Å, and hollows of different stacking aren't told apart.", "search": "The learned potential PET-MAD began 18 scans and 40 guesses with the bonds half made, and refined the lowest, which it also tried at 24 other places. Another learned potential climbed from 32 copies of the lowest tops. DFT tried 3 of the lowest paths, and a lower one may exist. Moves between sites and conformers are taken to be faster than the step. One calculator jumped between all these structures, which is the likely cause of any warning on its trajectory's energy.", "known_errors": ["Against 15 barriers of small molecules on Ru, Rh, Ir and NiAl, derived from measurements (three are those of functionals that match molecular beams, one of them RPBE), the mean absolute error was 0.41 eV (46% of the mean size) in rev-vdW-DF2, 0.50 (55%) in r²SCAN+rVV10, 0.35 (39%) in optB88-vdW and 0.16 (18%) in RPBE. On average rev-vdW-DF2 put the 7 from the gas 0.56 eV (77%) too low, the 5 splittings on the surface 0.29 eV (31%) too low and the 3 recombinations 0.28 eV (22%) too high. In rev-vdW-DF2, 29 differences between them of over 0.2 eV (0.87 on average) were 58% off, and 86% had the right sign. So rev-vdW-DF2 missed our pass mark (0.2 eV and 25%, with differences under 50% off and 85% right in sign). RPBE met it. Trends between faces are barely tested. No measured case had a halogen, a precursor or a large ligand, or was on Mo or a silicide.", "A random 162 steps were searched again on PET-MAD alone, about three times as hard and from another seed. In rev-vdW-DF2 its top was over 0.1 eV lower (about 14% of a typical barrier) in 24, and that much higher in 11. Only 10 of the lower ones were converged saddles that lead to the products, and those were at most 0.5 eV lower.", "As a test of the program alone, VASP made r²SCAN+rVV10 single points on the same structures for 1099 steps of smaller fragments without spin. Its barriers differed from our DFT code's by a mean 0.004 eV (0.6% of their mean size), and by at most 0.03."], "outcome": "The top is a saddle that was converged on DFT's forces, with a negative curvature along its mode. DFT relaxations from its two sides gave the structures before and after it. Those could stop at 0.05 eV/Å, so either may be a shelf and no true minimum.", "top_above_the_reactants_eV": {"rev-vdW-DF2": 1.85, "r²SCAN+rVV10": 1.99, "optB88-vdW": 1.94, "RPBE": 1.83, "range": "0.16 eV, 8% of their mean size (0.14 eV without RPBE)"}, "reaction_energy_eV": {"rev-vdW-DF2": 0.27, "r²SCAN+rVV10": 0.19, "optB88-vdW": 0.26, "RPBE": 0.28, "range": "0.09 eV, 36% of their mean size (0.08 eV without RPBE)", "signs": "agree"}, "rates": {"about": "By transition-state theory, at kT/h over the highest in free energy of the top and the two sides, with no tunnelling, diffusion or count of equivalent paths. Where two fragments meet, a constant is per site, and is to be multiplied by both coverages. The adsorbate's atoms vibrate harmonically on a rigid slab, with imaginary modes and those under 50 cm⁻¹ raised to that, which understates the entropy of what is loosely bound.", "°C": [200, 300, 400], "forward": {"rev-vdW-DF2_zero_point_change_to_the_top_eV": -0.11, "rev-vdW-DF2_prefactor_over_the_top_at_300_°C_per_s": "9.6e+12", "log10_rate_constant_per_s": {"rev-vdW-DF2": [-5.6, -2.3, 0.0], "r²SCAN+rVV10": [-7.1, -3.5, -1.0], "optB88-vdW": [-6.5, -3.1, -0.6], "RPBE": [-5.3, -2.1, 0.2], "range": [1.8, 1.4, 1.2], "range_without_RPBE": [1.5, 1.2, 1.0]}}, "backward": {"rev-vdW-DF2_zero_point_change_to_the_top_eV": -0.06, "rev-vdW-DF2_prefactor_over_the_top_at_300_°C_per_s": "1.2e+13", "log10_rate_constant_per_s": {"rev-vdW-DF2": [-3.2, -0.3, 1.7], "r²SCAN+rVV10": [-5.5, -2.2, 0.1], "optB88-vdW": [-4.3, -1.2, 1.0], "RPBE": [-2.9, 0.0, 2.0], "range": [2.6, 2.2, 1.9], "range_without_RPBE": [2.3, 1.9, 1.6]}}}, "in_rev-vdW-DF2": {"apart": {"CHCHC*": "C to 1 Si and 2 Ta; C to 1 Ta; C to 1 Si and 1 Ta", "CH*": "C to 2 Si and 1 Ta", "CHC*": "C to 2 Si and 1 Ta; C to 1 Si and 1 Ta"}, "along_the_path": {"before": {"eV_against_the_top_on_the_structures_mesh": -0.64, "parting_C2–C4_Å": 1.52, "bonded": "C to 1 Si and 2 Ta; C to 1 Ta; C to 2 Si"}, "top": {"eV_against_the_top_on_the_structures_mesh": 0.0, "parting_C2–C4_Å": 2.25, "bonded": "C to 1 Si and 2 Ta; C to 1 Si and 1 Ta; C to 2 Si and 1 Ta"}, "after": {"eV_against_the_top_on_the_structures_mesh": -0.39, "parting_C2–C4_Å": 3.02, "bonded": "C to 1 Si and 2 Ta; C to 1 Si and 1 Ta; C to 2 Si and 1 Ta"}}, "at_the_top": {"bonds_to_the_slab_Å": {"C1–Si(s)": [1.91], "C1–Ta(s)": [2.18, 2.24], "C2–Si(s)": [2.07], "C2–Ta(s)": [2.32], "C4–Si(s)": [1.85, 2.03], "C4–Ta(s)": [2.34]}, "own_bonds_Å": {"C1–C2": 1.43, "C2–H3": 1.09, "C4–H5": 1.09}, "bader_charge_e": -3.12, "bader_charges_e": {"C1": -1.23, "C2": -0.59, "H3": 0.08, "C4": -1.45, "H5": 0.07}, "work_function_eV": {"clean": 4.94, "with_it": 4.62}, "d_band_centre_of_the_bonded_atoms_when_clean_eV": 0.61, "largest_move_of_a_slab_atom_Å": 0.19, "wavenumbers_cm-1": "298i 284 361 377 469 481 538 607 725 752 884 1045 1137 3030 3049", "structure_Å": "C1 0.00 0.00 0.47; C2 -0.56 -1.19 1.02; H3 -0.46 -1.48 2.08; C4 -2.79 -1.28 0.70; H5 -3.11 -1.38 1.74; Ta(s) -0.55 1.24 -1.23; Ta(s) 0.78 -1.66 -0.81; Si(s) 1.72 0.78 0.18; Si(s) -1.52 -2.72 0.02; Ta(s) -3.75 -2.31 -1.16; Si(s) -2.83 0.25 -0.35"}}, "notes_on_the_results": {"doubts": ["CHCHC* moves an atom of the slab by 0.76 Å, so it doesn't simply lie on the face as that was cut."]}, "run_times": ["a search for a fragment's poses with the learned potential PET-MAD (92 atoms): 588 s on 16 vCPUs (AMD EPYC).", "a search for a step's saddles with the learned potential PET-MAD (92 atoms): 736 s on 16 vCPUs (AMD EPYC).", "rev-vdW-DF2 search for a saddle and its ends in our DFT code, with the learned potential PET-MAD choosing the steps, 2 runs (92 atoms): 1,122 to 2,536 s each on 16 vCPUs (AMD EPYC).", "rev-vdW-DF2 relaxation of a slab in our DFT code (87 atoms): 36 s on 16 vCPUs (AMD EPYC).", "rev-vdW-DF2 single point on a slab in our DFT code, with a search for lower electronic states, 3 runs (87 to 92 atoms): 24 to 279 s each on 16 vCPUs (AMD EPYC).", "r²SCAN+rVV10 single point on a slab in our DFT code, with a search for lower electronic states, 2 runs (87 to 92 atoms): 109 to 398 s each on 16 vCPUs (AMD EPYC, Intel Xeon).", "optB88-vdW single point on a slab in our DFT code, with a search for lower electronic states, 2 runs (87 to 92 atoms): 45 to 74 s each on 16 vCPUs (AMD EPYC).", "RPBE single point on a slab in our DFT code, with a search for lower electronic states, 2 runs (87 to 92 atoms): 39 to 105 s each on 16 vCPUs (AMD EPYC, Intel Xeon).", "searches for saddles and their ends with a learned potential, and not DFT (92 atoms): 10 s on one shared H100.", "rev-vdW-DF2 force constants of an adsorbate by finite differences in our DFT code (92 atoms): 807 s on 16 vCPUs (AMD EPYC)."]}